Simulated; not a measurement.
{"formula": "Sc2ZrTiO", "space_group": "P4/mmm", "property": "magnetic ground state among collinear orders", "method": {"name": "r²SCAN", "program": "dft", "known_error": "On metals with no moment on V to Ni or in an f shell in our tests, it told rightly whether a magnet has a net moment or is an antiferromagnet in 4 of 7, gave moments to 7 of 18 that have no magnetic order, and made weak magnets' moments several times too large. Its competing phases and elements may have used any of our builds. Put on one zero, their energies agreed within 0.13 meV per atom in nine of ten, but about one magnetic run in fifty ended in another state."}, "notes": ["The moments are spins alone, and a site's is that within a sphere whose radius is about 0.4 of its atom's shortest bond.", "r²SCAN can give a metal moments that are too large, or that the real one lacks, and can choose the wrong order."], "caution": "Some of these results are doubtful; see the notes after them.", "values": {"magnetic_order": "antiferromagnetic", "kind_of_order_is_decided_in_this_method": true, "net_moment_μB_per_formula_unit": 0.0, "site_moments_μB": {"Zr": [0.11, -0.11], "Ti": [1.07, -1.07]}, "list_of_orders": [{"order": "the ground state's order (spins opposed in none of the Ti–Ti pairs at 4.36 Å and all at 4.64 Å)", "energy_meV_per_magnetic_atom": -30}, {"order": "spins opposed in half of the Ti–Ti pairs at 4.36 Å and none at 4.64 Å", "energy_meV_per_magnetic_atom": -23}, {"order": "spins opposed in all of the Ti–Ti pairs at 4.36 Å and none at 4.64 Å", "energy_meV_per_magnetic_atom": -1.2}, {"order": "parallel spins", "energy_meV_per_magnetic_atom": 0}]}, "structure": {"cell": {"a": 4.366, "c": 4.632}, "sites": [["Sc", "2e", 0, 0.5, 0.5], ["Zr", "1a", 0, 0, 0], ["Ti", "1c", 0.5, 0.5, 0], ["O", "1b", 0, 0, 0.5]], "relaxed_in": "r²SCAN", "starting_structure": "a calculated one from the Alexandria database"}, "ground_state": {"method": "r²SCAN", "program": "dft", "energy_above_hull_meV_per_atom": 73}, "notes_on_the_results": {"notes": ["By their coarse meshes of k-points, the list's energies can be several meV off.", "Spins are parallel out to 4.37 Å, and opposed in all of the Ti–Ti pairs at 4.63 Å and in none at 6.17 Å. The spins form alternating (001) layers, 4.6 Å apart.", "This is the lowest state found from seven collinear starts. The list's distances and energies, per Ti, are from rougher runs with fewer k-points, on the structure relaxed from parallel spins. With the two compared states relaxed and with the full k-points, this state lies 25 meV per Ti below parallel spins. The list leaves out further states, from +7.9 up."]}}